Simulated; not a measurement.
{"formula": "Mg7Cu", "space_group": "P-6m2", "property": "orbital make-up of the electronic states", "method": {"name": "r²SCAN, with Löwdin's projections of the states", "program": "our DFT code", "known_error": "In our tests on 61 crystals, our DFT code and VASP agreed within 0.05 eV on a centre and 1 point on a share nine times in ten, but another choice of orbitals often changes a share by 10 to 60% of itself, and typically moves a centre by 0.1 eV, or by 0.3 for an early metal's d and 0.7 for a metal's p."}, "notes": ["Our DFT code projects the states on free atoms' orbitals, made orthogonal by Löwdin's method, and our own script averages over energy, so counts and shares are approximate.", "A shell's centre is the mean energy of the middle 80% of its filled states, over all its element's atoms, and its marks are the means around their 10% and 90% points. Its count includes its share of the bonds, so a formally empty shell has one too.", "Energies are from the Fermi level, and states are counted down to −12 eV. A shell may have gaps between its marks, so its centre is a mean and needn't be a level. Weight in a distant band can pull a mark far out, and the centre too.", "Densities of states are of both spins, and are converged to about 5%, except beside narrow peaks and in dips. Those at the Fermi level are averaged over about 0.1 eV, so beside a steep edge they take in its tail."], "caution": "Some of these results are doubtful; see the notes after them.", "structure": {"cell": {"a": 6.173, "c": 4.958}, "sites": [["Mg", "1a", 0, 0, 0], ["Mg", "3j", 0.4942, 0.5058, 0], ["Mg", "3k", 0.8338, 0.1662, 0.5], ["Cu", "1d", "1/3", "2/3", 0.5]], "relaxed_in": "r²SCAN", "starting_structure": "a calculated one from the Alexandria database"}, "values": {"filled_shells": {"Cu 3d": {"electrons_per_atom": 9.9, "centre_eV": -2.84, "lower_mark_eV": -3.2, "upper_mark_eV": -2.4}}, "states_at_the_fermi_level_per_eV_per_atom": 0.32, "mean_states_per_eV_per_atom_in_ranges_from_the_fermi_level": {"−1.5 to 0 eV": 0.37, "−0.3 to 0 eV": 0.31, "0 to 0.3 eV": 0.32, "0 to 1.5 eV": 0.38}, "shares_at_the_fermi_level_percent": {"Cu 3d": 2, "the rest": 98}, "states_at_the_fermi_level_per_eV_per_atom_of_its_element": {"Cu 3d": 0.052}}, "ground_state": {"method": "r²SCAN", "program": "our DFT code", "energy_above_hull_meV_per_atom": 73, "magnetic_order": "none"}, "notes_on_the_results": {"notes": ["Within 1.5 eV of the Fermi level the density of states, per eV and atom and averaged over about 0.1 eV, is highest (0.51) at +1.35 eV. Within 1.5 eV of the Fermi level it is lowest (0.28) at +0.35 eV.", "The rest of the states lies in shells that aren't named, such as most elements' outer s, or in no orbital, as between the atoms. At the Fermi level it is so large that the named shells are a poor description. Most metals' empty p shells aren't projected on, so their neighbours' counts and shares take in part of that weight."]}, "run_times": {"this_property": ["Our DFT code, r²SCAN single point with density of states (8 atoms, 7×7×7 k-mesh, 1,872-point k-mesh for the density of states): 39 s on 4 vCPUs (AMD EPYC)."]}}